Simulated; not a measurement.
{"formula": "NaTlAs2O6", "space_group": "C2/c", "property": "orbital make-up of the electronic states", "method": {"name": "r²SCAN, with Löwdin's projections of the states", "program": "our DFT code", "known_error": "In our tests on 61 crystals, our DFT code and VASP agreed within 0.05 eV on a centre and 1 point on a share nine times in ten, but another choice of orbitals often changes a share by 10 to 60% of itself, and typically moves a centre by 0.1 eV, or by 0.3 for an early metal's d and 0.7 for a metal's p."}, "notes": ["Our DFT code projects the states on free atoms' orbitals, made orthogonal by Löwdin's method, and our own script averages over energy, so counts and shares are approximate.", "A shell's centre is the mean energy of the middle 80% of its filled states, over all its element's atoms, and its marks are the means around their 10% and 90% points. Its count includes its share of the bonds, so a formally empty shell has one too.", "What a shell has below the lowest energy that is counted, as in the 2s bands of N, O and F, is left out, so its count can be short.", "Energies are from the valence-band top, and states are counted down to −12 eV, or −17 for Tl 6s and As 4s. A shell may have gaps between its marks, so its centre is a mean and needn't be a level. Weight in a distant band can pull a mark far out, and the centre too.", "The shares of the highest filled and the lowest empty state are means over any states that are degenerate with them. Those within 0.3 eV can differ, since a flatter band nearby can outweigh that state.", "The rest of the states lies in shells that aren't named, such as most elements' outer s, or in no orbital, as between the atoms. Most metals' empty p shells aren't projected on, so their neighbours' counts and shares take in part of that weight.", "These states are calculated without spin–orbit coupling, which would split Tl 6p.", "The remaining notes are on the crystal's structure and ground state.", "The gap in r²SCAN is typically 20 to 30% too narrow, by our tests."], "structure": {"cell": {"a": 11.105, "b": 11.649, "c": 4.922, "beta": 93.81}, "sites": [["Na", "4e", 0, 0.2024, 0.25], ["Tl", "4e", 0, 0.6092, 0.25], ["As", "8f", 0.2173, 0.0859, 0.7455], ["O", "8f", 0.122, 0.186, 0.6451], ["O", "8f", 0.1357, 0.3943, 0.2511], ["O", "8f", 0.1772, 0.0462, 0.0773]], "relaxed_in": "r²SCAN", "starting_structure": "a calculated one from the Alexandria database"}, "values": {"filled_shells": {"Tl 6s": {"electrons_per_atom": 1.8, "centre_eV": -2.4, "lower_mark_eV": -5.4, "upper_mark_eV": -0.2}, "Tl 6p": {"electrons_per_atom": 0.6, "centre_eV": -3.55, "lower_mark_eV": -6.4, "upper_mark_eV": -1.6}, "As 4s": {"electrons_per_atom": 0.6, "centre_eV": -9.34, "lower_mark_eV": -11.1, "upper_mark_eV": -6.0}, "As 4p": {"electrons_per_atom": 1.3, "centre_eV": -5.47, "lower_mark_eV": -9.0, "upper_mark_eV": -2.6}, "O 2p": {"electrons_per_atom": 4.9, "centre_eV": -3.2, "lower_mark_eV": -7.0, "upper_mark_eV": -1.3}}, "shares_within_0.3_eV_of_the_valence_band_top_percent": {"O 2p": 55, "Tl 6s": 40, "As 4p": 1, "Tl 6p": 1, "the rest": 3}, "shares_within_0.3_eV_of_the_conduction_band_bottom_percent": {"O 2p": 28, "As 4s": 22, "Tl 6p": 21, "As 4p": 3, "Tl 6s": 2, "the rest": 24}, "shares_of_the_highest_filled_state_percent": {"O 2p": 56, "Tl 6s": 41, "As 4p": 1, "the rest": 2}, "shares_of_the_lowest_empty_state_percent": {"Tl 6p": 29, "O 2p": 25, "As 4s": 20, "As 4p": 2, "Tl 6s": 1, "the rest": 23}}, "ground_state": {"method": "r²SCAN", "program": "our DFT code", "energy_above_hull_meV_per_atom": 58, "magnetic_order": "none"}, "run_times": {"this_property": ["Our DFT code, r²SCAN single point with density of states (20 atoms, 45 k-points, 539-point k-mesh for the density of states): 57 s on 16 vCPUs (Intel Xeon)."]}}